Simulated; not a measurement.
{"formula": "Mg4Pd2CuAu", "space_group": "R-3m", "property": "electric field gradients and quadrupole couplings", "method": {"name": "r²SCAN", "program": "our DFT code", "known_error": "These runs use's own PAW data, which differ from the ground state's."}, "notes": ["The gradients are for atoms at rest. Vzz is the tensor's principal value of largest size. A coupling is the size of eQVzz/h, for the isotope's tabulated quadrupole moment Q (Stone, IAEA, INDC(NDS)-0833, 2021). A site's number counts its element's sites in the structure's order.", "Spin–orbit coupling is left out, which can move the gradients at and beside Au. In our tests it moved some heavy elements' by next to nothing, and Bi's in Bi₂Se₃ by over half."], "caution": "Some of these results are doubtful; see the notes after them.", "values": {"sites": {"Mg1": {"Vzz_1e21_V_per_m2": 0.27, "asymmetry": 0.0, "isotope": "25Mg", "quadrupole_coupling_size_MHz": 1.31, "highest_NQR_line_MHz": 0.394}, "Mg2": {"Vzz_1e21_V_per_m2": -0.25, "asymmetry": 0.0, "isotope": "25Mg", "quadrupole_coupling_size_MHz": 1.22, "highest_NQR_line_MHz": 0.367}, "Pd": {"Vzz_1e21_V_per_m2": -0.18, "asymmetry": 0.0, "isotope": "105Pd", "quadrupole_coupling_size_MHz": 2.88, "highest_NQR_line_MHz": 0.863}, "Cu": {"Vzz_1e21_V_per_m2": 0.2, "asymmetry": 0.0, "isotope": "63Cu", "quadrupole_coupling_size_MHz": 1.07, "highest_NQR_line_MHz": 0.536}, "Au": {"Vzz_1e21_V_per_m2": -0.94, "asymmetry": 0.0, "Vzz_axis": "along c (towards a neighbouring Mg)", "isotope": "197Au", "quadrupole_coupling_size_MHz": 12.4, "highest_NQR_line_MHz": 6.22}}}, "structure": {"cell": {"a": 4.49, "c": 22.047}, "sites": [["Mg", "6c", 0, 0, 0.1234], ["Mg", "6c", 0, 0, 0.3736], ["Pd", "6c", 0, 0, 0.2514], ["Cu", "3a", 0, 0, 0], ["Au", "3b", 0, 0, 0.5]], "relaxed_in": "r²SCAN", "starting_structure": "a calculated one from the Alexandria database"}, "ground_state": {"method": "r²SCAN", "program": "our DFT code", "energy_above_hull_meV_per_atom": 36, "magnetic_order": "none"}, "notes_on_the_results": {"notes": ["At Au, a coarser mesh of k-points changes the gradient by 14%.", "By Löwdin's projections in our DFT code, Au's d orbitals hold 9.82 electrons, and dxy + dx²−y² − (dxz + dyz)/2 − dz² is 0.00, with z along the axis of Vzz. These counts move charge from anions to cations, so they compare only between sites with like neighbours, and to about 0.03 electron. A positive imbalance makes Vzz more positive, but uneven p orbitals, which aren't counted, often outweigh it.", "The gradient at Pd is what is left of large parts that cancel. In our repeats of gradients over 0.3 × 10²¹ V/m² that passed our other checks, our DFT code's and VASP's sizes differed by over a quarter at 3 of 36 sites of Pd.", "The gradient at Au is less sure than the known error says. Those of linear gold(I) were 11 to 38% too small, and those of square-planar gold(III) up to 1.9 mm/s off, most of all where the measured one is near zero.", "At Mg1, Mg2, Pd and Cu, a coarser mesh of k-points may change the gradient by up to a quarter, or by 0.04 × 10²¹ V/m² where it is small."]}, "run_times": {"this_property": ["Our DFT code, r²SCAN single point with electric field gradients (8 atoms, 2,916 k-points): 1.9 min on 4 vCPUs (Intel Xeon).", "Our DFT code, r²SCAN single point with electric field gradients on a coarser k-mesh as a check (8 atoms, 1,372 k-points): 67 s on 4 vCPUs (Intel Xeon).", "Our DFT code, r²SCAN single point (8 atoms, 864 k-points): 26 s on 4 vCPUs (AMD EPYC).", "Together these used 14 vCPU-minutes."]}}